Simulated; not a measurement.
{"material": "amorphous Pr₀.₇Ga₀.₃O₁.₅ on GaN", "family": "amorphous insulators on GaN and silicon carbide", "design": {"channel": "GaN", "host": "Pr", "guest": "Ga", "share": 0.3, "nitrogen": 0}, "what": "one cell of amorphous Pr₀.₇Ga₀.₃O₁.₅", "formula": "Ga12Pr28O60", "method": "Quenched from the melt with the learned potential PET-MAD, which also gave the vibrations, and relaxed with its cell in r²SCAN (our DFT code). The gap with vibrations is from one snapshot, so its difference from the gap at rest is noisy. A gap is at Γ. It passes over one filled level for every 20 anions, and up to as many empty ones that are spread over fewer than ten atoms. The optical permittivity is from r²SCAN in VASP.", "check_against_measurements": {"summary": "Barriers for holes were compared with 18 photoemission values from three groups, mostly of simple oxides on GaN. A change of insulator within one group's values was 0.63 eV off, against 1.03 eV for predicting no change, but among the metal oxides alone it was hardly better than predicting no change. Barriers for electrons failed the same check (1.6 eV off, no better than no change), and oxynitrides, the interface's own dipole and the other properties are unchecked.", "properties": {"barrier for holes": {"bar": "missed, with an error in a change of 0.63 eV, where 0.5 was allowed and predicting no change gives 1.03", "least_change_taken_as_resolved": "0.65 eV"}}, "failed": {"barrier for electrons": "an error in a change of 1.63 eV, against a bar of 0.50 and 1.60 for predicting no change"}}, "known_limit": "Against 12 measured cases on GaN and SiC, ten of this method's conduction edges were within about 0.8 eV, as often high as low. MgO's was about 3 eV too low, and that of an oxide of Al and Ti 1.5 eV too high. So a change in the barrier for electrons between insulators was no better than predicting none. Where our DFT code holds a lanthanide's 4f shell in the core, it uses pslibrary's PAW files with an added f projector. That projector was set by agreement with VASP, so a repeat in VASP isn't wholly independent.", "caveats": ["The learned potential treated Pr as La. DFT has Pr with its 4f shell in the core, so the edges leave out any 4f levels.", "By our own rule, a cell is partly crystallised if its cations' strongest Bragg peak is over half a perfect crystal's. Glassy ones have 0.15 to 0.4 of it, and some lie between.", "The hybrid's gaps of these glasses can miss those of real films by about 2 eV either way. Silica's is 9.9 eV against a measured 8.9 (Afanas'ev and Stesmans, 2000), and MgO's barriers on GaN are 2.3 eV for holes and 0.1 for electrons, against a measured 1.2 and 2.8 (Supardan and colleagues, 2019)."], "quench_ps": 13.8, "partly_crystallised": false, "density_g_cm3": 5.815, "optical_permittivity_zz": 3.835, "gap_ev": {"r2scan": 3.579, "hse06": 4.556, "dielectric_dependent_pbe0": 5.384, "dielectric_dependent_pbe0_with_vibrations": 5.049}, "cations": {"Ga": {"anions_around": 4.083, "median_bond_angstrom": 1.863}, "Pr": {"anions_around": 6.5, "median_bond_angstrom": 2.448}}, "largest_force_left_ev_angstrom": 0.043, "structure_from_learned_potential": {"lattice_angstrom": [[11.864, 0.0, 0.0], [0.0, 11.864, 0.0], [0.0, 0.0, 11.864]], "sites_fractional": [["Ga", 0.3128, 0.0897, 0.3271], ["O", 0.0412, 0.8874, 0.1252], ["O", 0.669, 0.0838, 0.5463], ["Pr", 0.5248, 0.7597, 0.9495], ["Ga", 0.8072, 0.9597, 0.3106], ["Pr", 0.0076, 0.5306, 0.8926], ["Pr", 0.0811, 0.0095, 0.9735], ["Pr", 0.2236, 0.7535, 0.8456], ["O", 0.072, 0.439, 0.0531], ["O", 0.879, 0.6174, 0.1764], ["O", 0.4357, 0.4273, 0.1478], ["Pr", 0.9552, 0.295, 0.7084], ["O", 0.3998, 0.6167, 0.8529], ["Pr", 0.492, 0.5966, 0.2285], ["O", 0.337, 0.2469, 0.3197], ["Pr", 0.4623, 0.1794, 0.5416], ["Pr", 0.249, 0.4194, 0.7134], ["O", 0.8984, 0.7517, 0.6725], ["Ga", 0.6731, 0.1161, 0.6989], ["Pr", 0.6178, 0.0465, 0.1006], ["O", 0.2539, 0.0346, 0.1929], ["O", 0.4523, 0.5295, 0.3993], ["Pr", 0.291, 0.4253, 0.4316], ["O", 0.5986, 0.2946, 0.4549], ["Pr", 0.0777, 0.19, 0.2551], ["Ga", 0.7549, 0.255, 0.9067], ["O", 0.1379, 0.6637, 0.0094], ["O", 0.6911, 0.0572, 0.2816], ["Pr", 0.049, 0.9027, 0.3782], ["Ga", 0.771, 0.97, 0.8922], ["Ga", 0.9938, 0.3916, 0.4686], ["O", 0.2676, 0.1259, 0.9423], ["Pr", 0.8801, 0.7829, 0.0604], ["O", 0.5211, 0.1266, 0.7296], ["Ga", 0.38, 0.2845, 0.1721], ["Ga", 0.3442, 0.0442, 0.0606], ["O", 0.7896, 0.8349, 0.2237], ["Pr", 0.2739, 0.5169, 0.0515], ["O", 0.6957, 0.8786, 0.9932], ["O", 0.6738, 0.5528, 0.2815], ["Pr", 0.3226, 0.8827, 0.5261], ["O", 0.2379, 0.3021, 0.1073], ["O", 0.498, 0.8058, 0.5343], ["O", 0.2727, 0.2659, 0.5636], ["O", 0.3636, 0.8317, 0.7335], ["Pr", 0.7549, 0.1949, 0.4105], ["Pr", 0.0307, 0.5186, 0.237], ["O", 0.2554, 0.8198, 0.3462], ["O", 0.0472, 0.1242, 0.635], ["O", 0.9346, 0.5291, 0.4274], ["O", 0.0359, 0.1792, 0.0652], ["O", 0.8881, 0.3377, 0.9228], ["Pr", 0.0352, 0.6286, 0.5915], ["O", 0.5938, 0.588, 0.0198], ["O", 0.0909, 0.4163, 0.5883], ["Pr", 0.5209, 0.4478, 0.8842], ["Ga", 0.9705, 0.3165, 0.0523], ["O", 0.8407, 0.6158, 0.9415], ["O", 0.3304, 0.3811, 0.9014], ["O", 0.4488, 0.1551, 0.1218], ["O", 0.2376, 0.5739, 0.2571], ["O", 0.4101, 0.4494, 0.6094], ["O", 0.2597, 0.9086, 0.9922], ["O", 0.2304, 0.6135, 0.5103], ["O", 0.7462, 0.1101, 0.9635], ["O", 0.6992, 0.6586, 0.5335], ["Pr", 0.6001, 0.4784, 0.5085], ["O", 0.1194, 0.3133, 0.8391], ["Ga", 0.2025, 0.6759, 0.374], ["Ga", 0.2214, 0.2747, 0.9526], ["O", 0.9158, 0.4985, 0.7196], ["Pr", 0.7645, 0.6267, 0.7499], ["O", 0.4708, 0.9687, 0.9942], ["Pr", 0.675, 0.8586, 0.5809], ["O", 0.1013, 0.8443, 0.5517], ["O", 0.3818, 0.6959, 0.0903], ["O", 0.7476, 0.9836, 0.7404], ["Pr", 0.9793, 0.93, 0.6874], ["O", 0.418, 0.032, 0.4189], ["O", 0.0507, 0.7071, 0.3383], ["Pr", 0.7486, 0.4902, 0.0991], ["O", 0.8965, 0.3524, 0.1847], ["O", 0.9299, 0.0632, 0.3161], ["O", 0.6553, 0.3439, 0.9792], ["O", 0.1311, 0.9188, 0.801], ["Pr", 0.8082, 0.6763, 0.3614], ["O", 0.9174, 0.9238, 0.8999], ["O", 0.6082, 0.7572, 0.7611], ["Ga", 0.1829, 0.1376, 0.5656], ["O", 0.3008, 0.0521, 0.6282], ["O", 0.8378, 0.8813, 0.4455], ["Pr", 0.3699, 0.0152, 0.8047], ["O", 0.1453, 0.5946, 0.7576], ["O", 0.6057, 0.5122, 0.7213], ["O", 0.0948, 0.3587, 0.3528], ["Pr", 0.2188, 0.8004, 0.1464], ["O", 0.7582, 0.2341, 0.7519], ["O", 0.8868, 0.2929, 0.5139], ["Pr", 0.463, 0.6591, 0.6655], ["O", 0.1743, 0.0784, 0.413]]}, "structure_after_r2scan": {"lattice_angstrom": [[11.875, -0.315, 0.177], [-0.315, 11.617, -0.071], [0.177, -0.071, 11.897]], "sites_fractional": [["Ga", 0.3159, 0.0887, 0.326], ["O", 0.0359, 0.8806, 0.1237], ["O", 0.6683, 0.0746, 0.545], ["Pr", 0.5263, 0.7745, 0.9536], ["Ga", 0.8114, 0.957, 0.3017], ["Pr", 0.0055, 0.5298, 0.8971], ["Pr", 0.086, 0.0022, 0.9777], ["Pr", 0.2268, 0.7512, 0.8467], ["O", 0.071, 0.4358, 0.054], ["O", 0.8811, 0.6148, 0.1743], ["O", 0.4386, 0.4383, 0.126], ["Pr", 0.9581, 0.2905, 0.7094], ["O", 0.3903, 0.6194, 0.8697], ["Pr", 0.4987, 0.6099, 0.2179], ["O", 0.3297, 0.2514, 0.3152], ["Pr", 0.4692, 0.1688, 0.5431], ["Pr", 0.2506, 0.4219, 0.7191], ["O", 0.8906, 0.7496, 0.6635], ["Ga", 0.6758, 0.1128, 0.6966], ["Pr", 0.621, 0.0713, 0.0947], ["O", 0.2528, 0.036, 0.1913], ["O", 0.4375, 0.5119, 0.368], ["Pr", 0.2782, 0.4232, 0.4371], ["O", 0.6028, 0.2949, 0.4552], ["Pr", 0.0974, 0.1855, 0.247], ["Ga", 0.7518, 0.263, 0.9007], ["O", 0.1383, 0.6645, 0.0064], ["O", 0.7032, 0.0581, 0.2683], ["Pr", 0.048, 0.9078, 0.3901], ["Ga", 0.776, 0.9722, 0.8914], ["Ga", 0.9959, 0.3815, 0.4695], ["O", 0.2661, 0.1294, 0.946], ["Pr", 0.8682, 0.7824, 0.0617], ["O", 0.5229, 0.1196, 0.7273], ["Ga", 0.3784, 0.2956, 0.1697], ["Ga", 0.3476, 0.0489, 0.0574], ["O", 0.7787, 0.821, 0.2299], ["Pr", 0.2694, 0.5237, 0.0512], ["O", 0.6964, 0.8894, 0.002], ["O", 0.6712, 0.5486, 0.2887], ["Pr", 0.3294, 0.87, 0.5242], ["O", 0.235, 0.3064, 0.1122], ["O", 0.5044, 0.7976, 0.5381], ["O", 0.2856, 0.2664, 0.572], ["O", 0.3741, 0.8313, 0.7382], ["Pr", 0.7554, 0.1937, 0.4104], ["Pr", 0.0224, 0.5127, 0.2377], ["O", 0.2452, 0.829, 0.3452], ["O", 0.0522, 0.1188, 0.6383], ["O", 0.9357, 0.5184, 0.4329], ["O", 0.0436, 0.1824, 0.0546], ["O", 0.8891, 0.3427, 0.9231], ["Pr", 0.0341, 0.6234, 0.5943], ["O", 0.5998, 0.6024, 0.0318], ["O", 0.0968, 0.4086, 0.5852], ["Pr", 0.5147, 0.4512, 0.9122], ["Ga", 0.9624, 0.31, 0.053], ["O", 0.8399, 0.6152, 0.9395], ["O", 0.3216, 0.3831, 0.9021], ["O", 0.4492, 0.166, 0.1214], ["O", 0.2172, 0.5857, 0.2439], ["O", 0.4023, 0.4793, 0.5966], ["O", 0.2642, 0.9094, 0.9916], ["O", 0.2198, 0.6175, 0.4993], ["O", 0.7585, 0.1171, 0.9586], ["O", 0.6992, 0.6483, 0.5363], ["Pr", 0.5823, 0.4863, 0.4828], ["O", 0.1142, 0.3105, 0.8382], ["Ga", 0.1874, 0.6803, 0.3689], ["Ga", 0.2061, 0.2743, 0.9582], ["O", 0.9194, 0.4935, 0.7207], ["Pr", 0.7642, 0.6125, 0.7513], ["O", 0.4756, 0.9794, 0.9894], ["Pr", 0.6884, 0.8512, 0.5868], ["O", 0.1057, 0.8412, 0.5597], ["O", 0.3853, 0.7104, 0.0978], ["O", 0.7585, 0.9879, 0.7392], ["Pr", 0.9884, 0.9266, 0.6966], ["O", 0.4188, 0.0278, 0.4108], ["O", 0.0356, 0.7092, 0.3424], ["Pr", 0.7449, 0.4879, 0.1069], ["O", 0.8804, 0.3497, 0.1798], ["O", 0.9403, 0.0599, 0.308], ["O", 0.6504, 0.3356, 0.9878], ["O", 0.1427, 0.9217, 0.8039], ["Pr", 0.8171, 0.6741, 0.3655], ["O", 0.9191, 0.9219, 0.8991], ["O", 0.6245, 0.7596, 0.7697], ["Ga", 0.1898, 0.1343, 0.5679], ["O", 0.303, 0.0443, 0.6218], ["O", 0.84, 0.8802, 0.4403], ["Pr", 0.3605, 0.017, 0.8035], ["O", 0.1456, 0.5919, 0.756], ["O", 0.5931, 0.506, 0.7427], ["O", 0.0921, 0.3546, 0.3473], ["Pr", 0.2143, 0.8019, 0.1473], ["O", 0.758, 0.2402, 0.7476], ["O", 0.8945, 0.2726, 0.5187], ["Pr", 0.4736, 0.6585, 0.6837], ["O", 0.1761, 0.082, 0.4133]]}, "run_times": ["r²SCAN and HSE06 on the channel's crystal in our DFT code (4 atoms): 11 s on 16 vCPUs (Intel Xeon).", "melt, quench and vibrations of the glass with PET-MAD, 6 runs (100 atoms): 1,234 to 2,004 s each on 4 vCPUs (AMD EPYC, Intel Xeon).", "r²SCAN relaxation of the glass in our DFT code, 6 runs (100 atoms): 270 to 1,003 s each on 16 vCPUs (AMD EPYC, Intel Xeon).", "levels of the glass in our DFT code, once with HSE06 and twice with dielectric-dependent PBE0, 6 runs (100 atoms): 258 to 734 s each on 16 vCPUs (AMD EPYC, Intel Xeon).", "melt and quench of the insulator on the channel with PET-MAD, 10 runs (277 atoms): 893 to 1,693 s each on 16 vCPUs (AMD EPYC, Intel Xeon).", "r²SCAN relaxation of the stack in our DFT code, 10 runs (367 atoms): 499 to 2,370 s each on 16 vCPUs (AMD EPYC, Intel Xeon)."]}